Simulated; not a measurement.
{"formula": "SrCaAu2P2", "space_group": "P-3m1", "property": "plasma frequency and Fermi velocity", "method": {"name": "r²SCAN", "program": "The DFT code and BoltzTraP2 26.3.1", "known_error": "In our tests on 28 metals, its plasma frequencies missed the measured ones by 13% in the median and were mostly too high, most of all in the magnets Fe and FeSn, at 1.7 and 2.6 times the measured."}, "notes": ["BoltzTraP2 interpolated the bands from 10447 irreducible k-points. The sums over the Fermi surface are at 300 K, without spin–orbit coupling. The plasma frequency is Drude's, unscreened. All electrons are taken to have one mean free path λ, which isn't calculated. Correlations that make electrons heavier are left out."], "caution": "Some of these results are doubtful; see the notes after them.", "structure": {"cell": {"a": 4.303, "c": 8.201}, "sites": [["Sr", "1a", 0, 0, 0], ["Ca", "1b", 0, 0, 0.5], ["Au", "2d", "1/3", "2/3", 0.265], ["P", "2d", "1/3", "2/3", 0.7414]], "relaxed_in": "r²SCAN", "starting_structure": "a calculated one from the Open Quantum Materials Database"}, "values": {"plasma_frequency_eV": 1.13, "rms_fermi_velocity_1e5_m_per_s": 5.75, "resistivity_times_mean_free_path_1e-16_ohm_m2": 269, "lowest_plasma_frequency_eV": 0.34, "highest_plasma_frequency_eV": 1.36, "resistivity_times_mean_free_path_along_best_axis_1e-16_ohm_m2": 193, "resistivity_times_mean_free_path_along_worst_axis_1e-16_ohm_m2": null}, "ground_state": {"method": "r²SCAN", "program": "dft", "energy_above_hull_meV_per_atom": 0, "magnetic_order": "none"}, "notes_on_the_results": {"notes": ["The plasma frequency is 1.36 eV in the ab plane and 0.34 along c, with a root mean square of 1.13. On their own k-mesh, these sums have 0.032 states per eV and atom at the Fermi level.", "The resistivity times λ is 193 × 10⁻¹⁶ Ω m² in the ab plane and 1300 along c, with a harmonic mean of 269. A product of over 999 isn't given as a value, since it is only rough, and the k-mesh's noise can make it far too low.", "In this method it has few carriers, whose number rests on a slight overlap of the bands, so these figures are only rough."]}, "run_times": {"this_property": ["r²SCAN single point with band energies, 2 runs (6 atoms, 405 k-points): 14 s (bands at 84 k-points) and 17 s (bands at 192 k-points) on 4 vCPUs (AMD EPYC).", "r²SCAN single point with band energies, 15 runs (6 atoms, 405 k-points): from 6 s (bands at 320 k-points) to 21 s (bands at 1,903 k-points) on 16 vCPUs (AMD EPYC), summing to 3.4 min.", "BoltzTraP2, band interpolation and Boltzmann transport, 4 runs (6 atoms, 6 bands): from 4 s (84 irreducible k-points) to 15 s (1,344 irreducible k-points) on 4 vCPUs (AMD EPYC), summing to 27 s.", "BoltzTraP2, band interpolation and Boltzmann transport, 2 runs (6 atoms, 6 bands): 54 s (3,806 irreducible k-points) and 7.2 min (10,447 irreducible k-points) on 32 vCPUs (Intel Xeon).", "Together these used 5.3 vCPU-hours."]}}